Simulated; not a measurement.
{"formula": "BaSr4Fe5O15", "space_group": "Cmmm", "property": "relaxed structure and formation energy", "method": {"name": "r²SCAN+U (U = 2.5 eV on Fe)", "program": "dft", "known_error": "On oxides and halides with a U in our tests, it missed measured formation enthalpies by 0.03 eV per atom and volumes by 1% on average. Its competing phases and elements may have used any of our builds. Put on one zero, their energies agreed within 0.13 meV per atom in nine of ten, but about one magnetic run in fifty ended in another state."}, "notes": ["A learned potential took the relaxation's first steps, and DFT finished it. No distortion of lower symmetry was looked for, except any that an order of spins or orbitals brings, so the crystal may be unstable against one.", "The hull is built from a list of measured and predicted phases of these elements, in the same method. Most of those were relaxed by a learned potential and then loosely by DFT, which in a few left the potential's cell as it was.", "The energies of the metals with a U, and of O₂, F₂ and Cl₂, each have a shift that is fitted to measured formation enthalpies.", "The states at the Fermi level are averaged over about 0.1 eV.", "A label such as Sr1 counts that element's sites, in the structure's order.", "The formation energy is relative to bcc Ba, fcc Sr (ferromagnetic in r²SCAN, unlike the real metal; the moments lower that metal by about 8 meV per Sr atom), Fe's fitted energy and O₂'s fitted energy.", "The relaxed crystal is itself among the listed phases, one from the Materials Project.", "r²SCAN+U can choose the wrong magnetic order, or give one to a crystal that really has none."], "caution": "Some of these results are doubtful; see the notes after them.", "values": {"formation_energy_eV_per_atom": -2.218, "energy_above_hull_meV_per_atom": 12, "band_gap_eV": 0.0, "states_at_fermi_level_per_eV_per_atom": 0.12, "unenhanced_sommerfeld_coefficient_mJ_per_K2_per_mol_of_atoms": 0.29, "density_g_per_cm3": 5.76, "volume_Å3_per_atom": 11.62, "magnetic_order": "ferromagnetic", "kind_of_order_is_decided_in_this_method": true, "net_moment_μB_per_formula_unit": 20.0, "dimensions_of_bonding": 3, "is_polar": false, "nearest_neighbours_Å": {"Fe–O": 1.92, "Sr–O": 2.68, "Ba–O": 2.74}, "neighbours": {"Ba": "12 O (2 at 2.74, 8 at 2.78 and 2 at 2.82 Å) [BaO₁₂ cuboctahedron]", "Sr1 and Sr2": "12 O at 2.68 to 2.77 Å [SrO₁₂ cuboctahedron]", "Fe1, Fe2 and Fe3": "6 O at 1.92 to 1.96 Å [FeO₆ octahedron, angles 86 to 94°]", "O1 and O5": "2 Fe at 1.93 to 1.96 Å (177 to 180° apart), 2 Ba at 2.74 to 2.78 Å and 2 Sr at 2.71 to 2.77 Å", "O2, O4 and O6": "2 Fe at 1.92 to 1.93 Å (180° apart) and 4 Sr at 2.71 to 2.74 Å", "O3": "2 Fe at 1.94 Å (178° apart), 3 Sr (1 at 2.68 and 2 at 2.74 Å) and 1 Ba at 2.82 Å"}, "shortest_distances_of_other_pairs_Å": {"Sr–Fe": 3.33, "Ba–Fe": 3.35, "Sr–Sr": 3.85, "Fe–Fe": 3.85, "Ba–Ba": 3.87, "Ba–Sr": 3.9}, "lowest_mixture_of_other_formulas": [{"formula": "SrFeO3", "space_group": "Pm-3m", "share_of_atoms": 0.8, "formation_energy_eV_per_atom": -2.236, "structure_is_from": "the Materials Project"}, {"formula": "BaFeO3", "space_group": "R3m", "share_of_atoms": 0.2, "formation_energy_eV_per_atom": -2.208}], "energy_above_that_mixture_meV_per_atom": 12}, "structure": {"cell": {"a": 5.481, "b": 27.391, "c": 3.87}, "sites": [["Ba", "2a", 0, 0, 0], ["Sr", "4i", 0, 0.2005, 0], ["Sr", "4i", 0, 0.3989, 0], ["Fe", "2c", 0.5, 0, 0.5], ["Fe", "4j", 0, 0.1014, 0.5], ["Fe", "4j", 0, 0.2996, 0.5], ["O", "2b", 0.5, 0, 0], ["O", "4f", 0.25, 0.25, 0.5], ["O", "4i", 0, 0.1028, 0], ["O", "4i", 0, 0.2995, 0], ["O", "8q", 0.2453, 0.4478, 0.5], ["O", "8q", 0.2497, 0.3489, 0.5]], "relaxed_in": "r²SCAN+U (U = 2.5 eV on Fe)", "before_relaxation": {"source": "a calculated one from the Materials Project", "space_group": "Immm", "cell": {"a": 5.572, "b": 7.885, "c": 27.869}, "sites": [["Ba", "4g", 0, 0.2498, 0], ["Sr", "8l", 0, 0.2499, 0.2002], ["Sr", "8l", 0, 0.2502, 0.3994], ["Fe", "2b", 0, 0.5, 0.5], ["Fe", "2c", 0.5, 0.5, 0], ["Fe", "4i", 0, 0, 0.1008], ["Fe", "4i", 0, 0, 0.2996], ["Fe", "4j", 0.5, 0, 0.2004], ["Fe", "4j", 0.5, 0, 0.3985], ["O", "4h", 0, 0.2432, 0.5], ["O", "8l", 0, 0.25, 0.2995], ["O", "8l", 0, 0.2539, 0.1037], ["O", "8m", 0.2467, 0, 0.4472], ["O", "8m", 0.2494, 0, 0.3487], ["O", "8m", 0.25, 0, 0.1519], ["O", "8m", 0.2504, 0, 0.2501], ["O", "8m", 0.2523, 0, 0.0532]]}}, "notes_on_the_results": {"notes": ["The crystal's relaxation began in space group Immm with 50 atoms in the primitive cell, and ended within 0.03 Å of the higher symmetry of space group Cmmm.", "Through its 12 O, Ba shares faces with 2 Ba, 4 Sr and 8 Fe, and corners with 2 Ba and 10 Sr. Through its 12 O, Sr1 shares faces with 6 Sr and 8 Fe, and corners with 1 Ba and 11 Sr. Through its 12 O, Sr2 shares faces with 2 Ba, 4 Sr and 8 Fe, and corners with 4 Ba and 8 Sr. Through its 6 O, Fe1 shares faces with 4 Ba and 4 Sr, and corners with 6 Fe (Fe–O–Fe 177 to 180°). Through its 6 O, Fe2 shares faces with 2 Ba and 6 Sr, and corners with 6 Fe (Fe–O–Fe 177 to 180°). Through its 6 O, Fe3 shares faces with 8 Sr, and corners with 6 Fe (Fe–O–Fe 180°).", "Another structure of this formula, one from the Materials Project in space group P4/mmm, lies 1 meV per atom below the crystal, which counts as a tie, and has nearly the same volume.", "Occupations of the d shells' natural orbitals, out of 1 for each spin, with U = 2.5 eV on Fe: Fe1, majority 1.00 × 3, 0.90, 0.89 and minority 0.28, 0.27, 0.17, 0.16 × 2; Fe2, majority 1.00 × 3, 0.88, 0.87 and minority 0.28 × 2, 0.17 × 3; Fe3, majority 1.00 × 3, 0.87 × 2 and minority 0.29 × 2, 0.17 × 3.", "The electrons with a U may settle in several states, and this is the lowest that a search found in this cell.", "The crystal comes out as a metal with its U, which suits insulators: a U favours moments, and an order of charges or orbitals that would open a gap can be missed."]}, "run_times": {"relaxation_and_ground_state": ["The learned potential PET-OMat, first guess at the structure, which DFT may not use (50 atoms): 14 s on 4 vCPUs (AMD EPYC).", "r²SCAN+U single point, 48 runs (spin-polarised): from 13 s (50 atoms, 15 k-points) to 2.5 min (100 atoms, 32 k-points, light settings) on 16 vCPUs, summing to 40 min.", "r²SCAN+U search for the lowest filling of the orbitals, 2 runs (50 atoms, 9 k-points, spin-polarised, light settings): 44 s to 15 min each on 4 vCPUs (AMD EPYC).", "r²SCAN+U relaxation, 5 runs (spin-polarised): from 86 s (50 atoms, 160 k-points, 3 steps) to 3.4 min (100 atoms, 80 k-points, 3 steps) on 16 vCPUs, summing to 11 min.", "r²SCAN+U single point (50 atoms, 64 k-points, light settings): 69 s on 16 vCPUs (AMD EPYC).", "r²SCAN+U single point with band energies, 3 runs (25 atoms, 320 k-points, spin-polarised): from 25 s (bands at 6 k-points) to 47 s (bands at 61 k-points) on 16 vCPUs (AMD EPYC), summing to 2.0 min.", "Together these used 16 vCPU-hours."]}}